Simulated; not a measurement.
{"formula": "ZrGeTe4", "space_group": "Cmc2_1", "property": "a U for most anions' p and metals' d shells, and the gap", "method": {"name": "ACBN0, starting from the crystal as relaxed in r²SCAN+rVV10", "program": "Octopus 16.4; Quantum ESPRESSO 7.5", "run_in": "PBEsol+U by ACBN0", "as_run": ["Octopus calculated a U, less its J, for each shell below, from its own orbitals and occupations by ACBN0, self-consistently in PBEsol, without spin or spin–orbit coupling and with no atom moved."], "by_quantity": ["band gap: PBEsol with ACBN0's U's"], "in_general": "ACBN0 gives most anions' p shells and most metals' filled or filling d shells a U, from their Hartree–Fock energy, self-consistently in PBEsol without spin–orbit coupling. Its orbitals aren't orthogonalised, which can change gaps by 1 eV. A magnet starts from its ground state's order, and its orbitals' states aren't searched. On 67 crystals, four magnetic, our tests missed measured gaps by 0.5 eV on average, and by up to 2.4. Octopus calculates the U's and the bands, and Quantum ESPRESSO checks the gap with the same U's. Our own scripts read the gaps from them."}, "notes": ["Octopus calculated a U, less its J, for each shell below, from its own orbitals and occupations by ACBN0, self-consistently in PBEsol, without spin or spin–orbit coupling and with no atom moved.", "The band edges were sought on the k-mesh, and at the ground state's own edges and nearest valleys."], "structure": {"cell": {"a": 4.007, "b": 16.194, "c": 11.078}, "sites": [["Zr", "4a", 0, 0.1529, 0], ["Ge", "4a", 0, 0.2716, 0.1911], ["Te", "4a", 0, 0.1208, 0.7264], ["Te", "4a", 0, 0.2217, 0.4233], ["Te", "4a", 0, 0.3994, 0.6859], ["Te", "4a", 0, 0.4815, 0.4698]], "relaxed_in": "r²SCAN+rVV10", "starting_structure": "a measured one from the Crystallography Open Database"}, "values": {"band_gap_by_ACBN0_in_eV": 0.41, "mean_U_of_the_most_electronegative_anion's_p_shell_by_ACBN0_in_eV": 3.4}, "notes_on_the_results": {"notes": ["Hubbard U: Ge 3d 20.22, Zr 4d 0.29, Te1 5p 3.00, Te2 5p 3.10, Te3 5p 3.72 and Te4 5p 3.64 eV. No other shell gets one. A state counts towards a U by its share on that shell, so the U is smaller, often by half, where the shell's band mixes with another.", "Band gap: those U's give 0.41 eV (Quantum ESPRESSO, which checks it, gives 0.42 eV). It is indirect, and the least direct one is 0.54 eV. In plain PBEsol, on the same structure, the gap is 0.21 eV."]}, "run_times": {"this_calculation": ["Octopus, PBEsol ACBN0 self-consistent DFT+U ground state with a second run without U (12 atoms, 16 k-points, 24×50×66 real-space grid): 26 min on 16 vCPUs (Intel Xeon)."]}}